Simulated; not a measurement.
{"material": "amorphous Hf₅₉Si₂₃Ta₁₁La₇ oxide", "family": "amorphous high-κ oxides", "design": {"base": "Hf", "second": "La", "second_percent": 7, "third": "Si", "third_percent": 23, "fourth": "Ta", "fourth_percent": 11, "nitrogen": 0}, "nominal_atomic_percent": {"Hf": 19.54, "La": 2.32, "O": 66.89, "Si": 7.62, "Ta": 3.64}, "method": "The learned potential PET-MAD-S 1.6 cooled 6 melts of about 101 atoms (starting temperature 4100 to 4500 K) at 90 to 98 K/ps, with its pressure corrected to DFT's, to 45% of their starting temperature, and then to 300 K in a few ps. r²SCAN+rVV10 then relaxed each glass's atoms and volume at 0 K. Springs kept the hot anions from pairing. So fast a quench leaves more disorder than a real glass has, and the composition may really crystallise or unmix. VASP then calculated the cells in r²SCAN+rVV10 at one k-point, without spin. A cell counts as relaxed if no force is over 0.15 eV/Å. A learned potential proposes how the ions follow a strain or a field, and directions in which it slides are pinned. That can leave one cell's modulus a fifth too high. The moduli are Voigt's averages, an upper bound. Neighbours are counted within 1.32 times the cation's usual distance to its three nearest anions, and their means are over the cations. The mean bond length averages each kind of bond's median. The formation energy is from the elements' crystals and molecules, whose runs had their own cutoff and k-meshes, with no correction. The electrons' responses are plain r²SCAN's. The spectrum is of independent electrons on a finer mesh, with the empty bands raised by HSE06's shift. Tauc's line is fitted where α is 30,000 to 200,000 per cm, and no gap is given where it ends well below the cells' lowest transitions. The index is at 633 nm, from ε∞ in a finite field, with that spectrum's dispersion.", "check_against_measurements": {"summary": "Against measurements on dense films and bulk glasses of oxides and oxynitrides, this method's mean error, and its root-mean-square error in a change, were: density 1% low and 5% (45 cases); Young's modulus 18% low and 21% (29 cases); index 1% high and 3% (34 cases); dielectric constant κ 3% low and 37% (76 cases); Tauc gap 13% low and 23% (31 cases, and 1 with no value). Over amorphous materials of all sorts, they were 1% high and 2% for 50 bond lengths, and 1% high and 13% for 53 coordination numbers. No formation energy or thermal conductivity was compared.", "properties": {"density": {"bar": "met", "least_change_taken_as_resolved": "12%"}, "Young's modulus": {"bar": "missed, with an error in a change of 21% (23% among films), against a bar of 11% and 64% for predicting no change", "least_change_taken_as_resolved": "26%"}, "refractive index": {"bar": "missed, with an error in a change of 4.1% among films, against a bar of 3.5% and 19% for predicting no change", "least_change_taken_as_resolved": "7%"}, "dielectric constant κ": {"bar": "missed, with an error in a change of 37% (45% among films), against a bar of 15% and 90% for predicting no change", "least_change_taken_as_resolved": "57%"}, "Tauc gap": {"bar": "missed, with an error in a change of 23%, against a bar of 9% and 39% for predicting no change", "least_change_taken_as_resolved": "26%"}, "mean bond length": {"bar": "missed, with an error in a change of 2.7% among films, against a bar of 2% and 22% for predicting no change", "least_change_taken_as_resolved": "4%"}, "mean coordination number": {"bar": "missed, with an error in a change of 13% (15% among films), against a bar of 10% and 69% for predicting no change", "least_change_taken_as_resolved": "17%"}}}, "density_g_per_cm3": {"mean": 7.373, "standard_error": 0.119, "cells": 6}, "youngs_modulus_gpa": {"mean": 118.3, "standard_error": 4.171, "cells": 6}, "refractive_index": {"mean": 1.955, "standard_error": 0.016, "cells": 4}, "static_dielectric_constant": {"mean": 14.377, "standard_error": 0.79, "cells": 4}, "tauc_gap_ev": {"mean": 5.268, "standard_error": 0.081, "cells": 4}, "mean_coordination": {"mean": 5.855, "standard_error": 0.021, "cells": 6}, "mean_bond_length_angstrom": {"mean": 2.054, "standard_error": 0.004, "cells": 6}, "formation_energy_ev_per_atom": {"mean": -3.464, "standard_error": 0.01, "cells": 6}, "reuss_lower_bound_on_youngs_modulus_gpa": 107.706, "neighbours": {"Hf": {"O": {"number": 6.331, "median_distance_angstrom": 2.101}}, "La": {"O": {"number": 7.5, "median_distance_angstrom": 2.552}}, "O": {"Hf": {"number": 1.849, "median_distance_angstrom": 2.101}, "La": {"number": 0.26, "median_distance_angstrom": 2.552}, "Si": {"number": 0.468, "median_distance_angstrom": 1.639}, "Ta": {"number": 0.322, "median_distance_angstrom": 1.985}}, "Si": {"O": {"number": 4.109, "median_distance_angstrom": 1.639}}, "Ta": {"O": {"number": 5.909, "median_distance_angstrom": 1.985}}}, "spectrum": {"note": "Near and below the gap it includes the defect states that so fast a quench leaves.", "photon_energy_ev": [4.3, 4.8, 5.3, 5.8, 6.3, 6.8, 7.3, 7.8, 8.3], "epsilon_2": [0.0, 0.0, 0.041, 0.274, 0.874, 1.894, 3.034, 3.816, 4.208]}, "notes_on_the_results": {"remarks": ["HSE06's highest filled and lowest empty levels at Γ, which may be a defect's, lie 4.91, 4.90, 5.15, 5.06 eV apart in the cells. It puts the six levels on each side of the gap 1.14 eV further apart, on average, than r²SCAN does.", "Tauc's line is fitted to the cells' mean r²SCAN spectrum of independent electrons, raised by that much, where α is 30,000 to 200,000 cm⁻¹. α first reaches 10,000 cm⁻¹ at 5.50 eV and 100,000 cm⁻¹ at 6.25 eV.", "The cells' own indices are 1.970, 1.929, 1.994, 1.927, and those cells' mean density is 7.365 g/cm³."]}, "run_times": ["melt and quench on the learned potential PET-MAD-S 1.6 (with VASP's single points, to correct its pressure), 6 runs (97 to 103 atoms): 5,239 to 7,004 s each on 4 vCPUs (AMD EPYC, Intel Xeon).", "r²SCAN+rVV10 relaxation in VASP, 6 runs (97 to 103 atoms): 524 to 2,275 s each on 16 vCPUs (AMD EPYC, Intel Xeon).", "r²SCAN response to a field in VASP, 4 runs (97 to 103 atoms): 1,368 to 3,662 s each on 16 vCPUs (AMD EPYC, Intel Xeon).", "r²SCAN+rVV10 force constants in VASP, 4 runs (97 to 103 atoms): 525 to 723 s each on 16 vCPUs (AMD EPYC, Intel Xeon).", "r²SCAN+rVV10 elastic constants in VASP, 6 runs (97 to 103 atoms): 1,335 to 1,635 s each on 16 vCPUs (AMD EPYC, Intel Xeon).", "HSE06 levels in VASP, 4 runs (97 to 103 atoms): 300 to 457 s each on 16 vCPUs (AMD EPYC, Intel Xeon).", "r²SCAN optical spectrum in VASP, 4 runs (97 to 103 atoms): 629 to 1,157 s each on 16 vCPUs (AMD EPYC, Intel Xeon)."]}